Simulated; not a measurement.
{"formula": "LaPd2Si", "space_group": "Cmcm", "property": "plasma frequency and Fermi velocity", "method": {"name": "r²SCAN", "program": "The DFT code and BoltzTraP2 26.3.1", "known_error": "In our tests on 28 metals, its plasma frequencies missed the measured ones by 13% in the median and were mostly too high, most of all in the magnets Fe and FeSn, at 1.7 and 2.6 times the measured."}, "notes": ["BoltzTraP2 interpolated the bands from 585 irreducible k-points. The sums over the Fermi surface are at 300 K, without spin–orbit coupling. The plasma frequency is Drude's, unscreened. All electrons are taken to have one mean free path λ, which isn't calculated. Correlations that make electrons heavier are left out."], "structure": {"cell": {"a": 4.134, "b": 18.533, "c": 4.179}, "sites": [["La", "4c", 0, 0.1036, 0.25], ["Pd", "4c", 0, 0.4515, 0.25], ["Pd", "4c", 0, 0.7503, 0.25], ["Si", "4c", 0, 0.3197, 0.25]], "relaxed_in": "r²SCAN", "starting_structure": "a calculated one from the Open Quantum Materials Database"}, "values": {"plasma_frequency_eV": 4.27, "rms_fermi_velocity_1e5_m_per_s": 5.04, "resistivity_times_mean_free_path_1e-16_ohm_m2": 14.3, "lowest_plasma_frequency_eV": 4.04, "highest_plasma_frequency_eV": 4.62, "resistivity_times_mean_free_path_along_best_axis_1e-16_ohm_m2": 12.5, "resistivity_times_mean_free_path_along_worst_axis_1e-16_ohm_m2": 15.5}, "ground_state": {"method": "r²SCAN", "program": "dft", "energy_above_hull_meV_per_atom": 0, "magnetic_order": "none"}, "notes_on_the_results": {"notes": ["The plasma frequency is 4.62 eV along c, 4.14 along b and 4.04 along a, with a root mean square of 4.27. On their own k-mesh, these sums have 0.55 states per eV and atom at the Fermi level.", "The resistivity times λ is 12.5 × 10⁻¹⁶ Ω m² along c, 15.5 along b and 15.5 along a, with a harmonic mean of 14.3."]}, "run_times": {"this_property": ["r²SCAN single point with band energies (8 atoms, 320 k-points, bands at 108 k-points): 17 s on 4 vCPUs (AMD EPYC).", "r²SCAN single point with band energies, 4 runs (8 atoms, 320 k-points): from 11 s (bands at 238 k-points) to 21 s (bands at 320 k-points) on 16 vCPUs (AMD EPYC), summing to 67 s.", "BoltzTraP2, band interpolation and Boltzmann transport, 3 runs (8 atoms): from 5 s (7 bands, 108 irreducible k-points) to 6 s (6 bands, 585 irreducible k-points) on 4 vCPUs (AMD EPYC), summing to 16 s.", "Together these used 20 vCPU-minutes."]}}